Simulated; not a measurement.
{"formula": "CaNi6Sb4", "space_group": "P-6m2", "property": "optical response and colour of a metal", "method": {"name": "r²SCAN", "program": "dft", "known_error": "In our tests on 21 metals, its reflectance near 633 nm missed the measured one by 4 percentage points in the median, but by 19 to 28 in copper, TiN and AuAl₂, and in an earlier test by 38 in VN."}, "notes": ["The spectrum is that of independent particles, without local fields or spin–orbit coupling. The free electrons' damping isn't calculated, but taken as 0.1 eV. The transitions between bands are smeared by 0.1 eV, and their lifetimes, which would smooth peaks and dips, are left out.", "A reflectance is a flat surface's at normal incidence, and the colour is that of its mirror reflection in daylight. They and ε are means over polarisations. The film is free-standing and has that mean ε, and the sunlight is AM1.5G. The sphere is far smaller than the wavelength, and a value for a range is a mean over photon energy. The dip is the lowest clear local minimum from 390 to 750 nm, and its place is only rough.", "The lowest plasmon is taken as the first energy at which ε₁ rises through zero with an ε₂ under 2, or under 5 if that zero is sharp. The strongest peak of energy loss can lie far higher. Over 8 eV ε₁ often grazes zero, so the plasmon can be many eV wide, and another zero could have counted. Its energy hasn't been tested against measurement."], "values": {"unscreened_plasma_energy_of_free_electrons_eV": 3.7, "least_unscreened_plasma_energy_over_polarisations_eV": 3.43, "polarisation_of_plasmon_and_onset": "along c", "lowest_plasmon_eV": 16.36, "interband_onset_eV": null, "reflectance_percent": {"450 nm": 41, "550 nm": 44, "633 nm": 46, "650 nm": 47}, "permittivity_at_633_nm": {"ε1": 0.44, "ε2": 13}, "dip_in_reflectance": {"wavelength_nm": 410, "reflectance_percent": 41}, "interband_ε2": {"0.5 eV": 87, "0.75 eV": 44, "1 eV": 29, "1.25 eV": 21, "1.5 eV": 18, "2 eV": 13, "3 eV": 12, "5 eV": 8.1}, "colour_CIELAB": {"L*": 72, "a*": 0, "b*": 3, "C*": 3}, "sunlight_absorbed_by_an_opaque_piece_percent": 45, "daylight_through_a_10_nm_film_percent": 33, "width_of_hyperbolic_range_eV": 0.0, "absorption_of_a_small_sphere_in_water_um2_per_um3": {"400 to 700 nm": 17, "700 to 1350 nm": 7.2}, "mean_interband_ε2_from_800_to_2500_nm": 34}, "structure": {"cell": {"a": 7.216, "c": 4.01}, "sites": [["Ca", "1a", 0, 0, 0], ["Ni", "3j", 0.5434, 0.4566, 0], ["Ni", "3k", 0.2091, 0.7909, 0.5], ["Sb", "1c", "1/3", "2/3", 0], ["Sb", "3k", 0.8138, 0.1862, 0.5]], "relaxed_in": "r²SCAN", "starting_structure": "a calculated one from the Alexandria database"}, "ground_state": {"method": "r²SCAN", "program": "dft", "energy_above_hull_meV_per_atom": 92, "magnetic_order": "none"}, "notes_on_the_results": {"notes": ["The free electrons' plasma energy is 3.70 eV (3.4 across c and 4.2 along c). The plasmon is given for light polarised along c, where the crystal conducts best. That polarisation's ε₁ first rises through zero at 1.70 eV, but with an ε₂ of 13 that is too damped to count as a plasmon. The lowest zero that is sharp, or has little loss, is the plasmon at 16.36 eV.", "Up to 8 eV, the mean ε₂ of the transitions between bands has a local peak of 8.2 at 6.6 eV. For light polarised along c, the ε₂ of the transitions between bands is already over 1 at 0.3 eV, the lowest energy that is looked at, so no onset is given. A clear window, in which it stays under 1 just above the plasmon, is looked for only where the plasmon lies under 5 eV.", "The absorption of a small sphere of it in water has no strong, clear peak between 0.5 and 5 eV, but rises to 58 μm² per μm³ by 5 eV. The sphere's plasmon needs ε₁ near −3.5 and a small ε₂.", "From 3.48 eV to 4.64 eV, ε₁ is negative for one polarisation and positive for another, and that is the widest of several such stretches. But to count as hyperbolic it has to be larger in size than ε₂ in both, and no such range is 0.05 eV wide. Within that stretch it comes nearest at 4.04 eV, where ε is −1.3 + 9.9i across c and 1.8 + 10i along c."]}, "run_times": {"this_property": ["r²SCAN single point with independent-particle optics (11 atoms, 396 k-points, 181 bands, k·p interpolation between the k-points): 97 s on 4 vCPUs (AMD EPYC)."]}}